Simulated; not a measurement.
{"formula": "Hf2FeSi2", "space_group": "C2/m", "property": "magnetic moments under pressure", "method": {"name": "r²SCAN, from cells of slightly less and more volume with the shape and atoms relaxed, at 0 K", "program": "dft", "known_error": "In our tests of r²SCAN on three strongly magnetic metals, the net moment's fall with pressure was within 12% of the measured one in two of them, but three times too small in YFe₂, and in 29 crystals whose d ln m/d ln V was 1 or more, another meta-GGA found no magnetic order in half, and typically differed by a factor of two in the rest."}, "notes": ["The values leave out spin–orbit coupling.", "The remaining notes are on the crystal's structure and ground state.", "r²SCAN puts the magnetic metals Cr, Fe and Co too low in energy beside many of their compounds, so one that has been made can seem unstable, most of all where that element is among its competing phases.", "r²SCAN can give a metal moments that are too large, or that the real one lacks, and can choose the wrong order."], "structure": {"cell": {"a": 9.759, "b": 3.879, "c": 9.405, "beta": 118.48}, "sites": [["Hf", "4i", -0.0008, 0, 0.1743], ["Hf", "4i", 0.1881, 0, 0.6], ["Fe", "4i", 0.2782, 0, 0.1293], ["Si", "4i", 0.3549, 0, 0.9291], ["Si", "4i", 0.4862, 0, 0.6221]], "relaxed_in": "r²SCAN", "starting_structure": "a calculated one, made by putting other elements into a structure from the Materials Project or the Crystallography Open Database and relaxing it with the learned potential PET-OMat"}, "values": {"log_moment_slope_with_log_volume": 4.34, "hydrostatic_bulk_modulus_GPa": 154}, "ground_state": {"method": "r²SCAN", "program": "dft", "energy_above_hull_meV_per_atom": 8, "magnetic_order": "antiferromagnetic"}, "notes_on_the_results": {"notes": ["With 2% less and more volume (steps of 0.02 in ln V), and the shape and atoms relaxed, in the same magnetic order, the pressure changes by +3.20 and −2.96 GPa, which is a bulk modulus of 154 GPa. Each 1% of volume changes a by 0.35%, b by 0.29% and c by 0.37%, and the angles too.", "The integral of the spin density's size, which is 0.41 μB per atom, changes by −9.32% when squeezed and by +8.04% when stretched, so d ln m/d ln V is 4.34.", "The remaining notes are on the crystal's structure and ground state.", "Against the structure on which the magnetic orders were first compared, the lowest one's relaxation shifts atoms by up to 0.05 Å."]}, "run_times": {"this_property": ["r²SCAN relaxation in a fixed cell, 11 runs (20 atoms, 350 k-points, spin-polarised): from 1.8 min (3 steps) to 3.5 min (5 steps) on 16 vCPUs, summing to 31 min."]}}